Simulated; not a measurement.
{"formula": "Co3InN", "space_group": "Pm-3m", "property": "surface energy and work function", "of": {"face": "(1 1 1)", "terminations": ["Co3In, with N at 1.10 Å beneath it as cut", "N, with Co3In at 1.10 Å beneath it as cut"]}, "method": {"name": "r²SCAN on a slab", "program": "dft", "known_error": "In our r²SCAN tests on four faces of Fe and Ni, work functions were 0.25 to 1.0 eV too low, and Fe's mean surface energy matched measurement; other magnets' are untested."}, "notes": ["The slab was started in the crystal's magnetic order, and no other was tried at the face.", "The surface stress is rough: in our test on one face of a metal, it went from 0.8 to 1.9 N/m with the mesh and the thickness.", "The moments are sizes, for each element's outermost atoms, however deep those lie. Each is within a sphere whose radius is about 0.4 of its atom's shortest bond, so a change in that bond at the face changes the value by that alone.", "The cut breaks 23.7 Co–Co (2.70 Å), 23.7 Co–In (2.70 Å) and 11.9 Co–N (1.91 Å) bonds per nm², for the two new faces together.", "The slab's two sides differ, so its energy and stress are their means, and any pair of numbers is in the order of the terminations.", "The slab is bare and stoichiometric. A learned potential (PET-OMat) chose its cut and starting positions, from which r²SCAN relaxed it, with its middle held. A reconstruction may have been missed, and no other thickness was tried.", "The remaining notes are on the crystal's structure and ground state.", "r²SCAN can give a metal moments that are too large, or that the real one lacks, and can choose the wrong order.", "r²SCAN puts the magnetic metals Cr, Fe and Co too low in energy beside many of their compounds, so this crystal's energy above the hull may be too high."], "values": {"mean_surface_energy_J_per_m2": 1.48, "work_function_eV": [4.36, 5.11], "mean_tensile_surface_stress_averaged_over_directions_N_per_m": 1.9, "outer_atoms_move_out_from_slab_middle_A": [{"Co": -0.11, "In": 0.36}, {"N": -0.14}], "moment_within_spheres_of_topmost_atoms_μB": [{"Co": 1.72}, {"Co": 1.27}], "their_moment_within_spheres_in_the_crystal_μB": [{"Co": 1.09}, {"Co": 1.09}]}, "structure": {"cell": {"a": 3.821}, "sites": [["Co", "3c", 0, 0.5, 0.5], ["In", "1a", 0, 0, 0], ["N", "1b", 0.5, 0.5, 0.5]], "relaxed_in": "r²SCAN", "starting_structure": "a calculated one from the Materials Project", "slab": {"atoms": 25, "thickness_A": 11.0, "surface_cell": {"a": 5.4, "b": 5.4, "gamma": 60.0}}}, "ground_state": {"method": "r²SCAN", "program": "dft", "energy_above_hull_meV_per_atom": 41, "magnetic_order": "ferromagnetic"}, "notes_on_the_results": {"notes": ["Another cut of this face gives 1.47 J/m²."]}, "run_times": {"this_property": ["The learned potential PET-OMat, first guess at the structure, which DFT may not use (5 atoms): 8 s on 4 vCPUs (Intel Xeon).", "The learned potential PET-OMat, screening and relaxations of candidate slabs, 3 runs (at most 96 atoms): from 28 s (1 face) to 1.9 min (7 faces) on 16 vCPUs, summing to 2.9 min.", "r²SCAN relaxation in a fixed cell, 4 runs (spin-polarised, cell with vacuum): from 25 s (15 atoms, 100 k-points, 6 steps) to 4.5 min (50 atoms, 28 k-points, 8 steps) on 16 vCPUs (AMD EPYC), summing to 7.5 min.", "r²SCAN single point, 6 runs (spin-polarised): from 29 s (15 atoms, 225 k-points, cell with vacuum) to 3.8 min (50 atoms, 60 k-points, cell with vacuum) on 16 vCPUs, summing to 8.6 min.", "r²SCAN single point, 2 runs (5 atoms, spin-polarised): 24 s (3,825 k-points) and 27 s (3,000 k-points) on 4 vCPUs (AMD EPYC).", "Together these used 5.1 vCPU-hours.", "These runs were for 4 cuts of its faces together."]}}